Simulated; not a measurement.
{"formula": "Sc3FeAu2", "space_group": "P4/mmm", "property": "relaxed structure and formation energy", "method": {"name": "r²SCAN", "program": "our DFT code", "known_error": "On magnetic metals in our tests, it missed measured formation enthalpies by 0.08 eV per atom and volumes by 2% on average. Its competing phases and elements may have used any of our builds. Put on one zero, their energies agreed within 0.13 meV per atom in nine of ten, but about one magnetic run in fifty ended in another state."}, "notes": ["A learned potential took the relaxation's first steps, and DFT finished it. No distortion of lower symmetry was looked for, except any that an order of spins or orbitals brings, so the crystal may be unstable against one.", "The values with spin–orbit coupling rest on a further run, with no atom moved and the spins started along c. All the others leave it out. In our tests on six compounds, our DFT code and VASP differed by 0.01 eV per atom on average in the coupling's effect on the formation energy.", "The hull is built from a list of measured and predicted phases of these elements, in the same method. Most of those were relaxed by a learned potential and then loosely by DFT, which in a few left the potential's cell as it was.", "In our tests the cohesive energies of 22 transition metals missed by 0.4 eV per atom on average, and a compound carries its elements' errors in proportion.", "The states at the Fermi level are averaged over about 0.1 eV.", "A label such as Sc1 counts that element's sites, in the structure's order.", "The formation energy is relative to hcp Sc (ferromagnetic in r²SCAN, unlike the real metal; the moments lower that metal by about 40 meV per Sc atom), ferromagnetic bcc Fe and fcc Au.", "Our list of phases has no other structure of this formula, so none was compared.", "r²SCAN puts the magnetic metals Cr, Fe and Co too low in energy beside many of their compounds, so one that has been made can seem unstable, most of all where that element is among its competing phases. In our tests, the formation energies of CoSb, Co₂P, Zr₂Co, HfCo₂, FeGe, FeSi and Cr₃Si lay about 0.1 to 0.2 eV per atom above measured ones, but those of Pt's alloys with Cr or Fe (CrPt₃, FePt, FePt₃ and Fe₃Pt) lay about as far below.", "r²SCAN can give a metal moments that are too large, or that the real one lacks, and can choose the wrong order."], "structure": {"cell": {"a": 3.306, "c": 10.109}, "sites": [["Sc", "1a", 0, 0, 0], ["Sc", "2g", 0, 0, 0.3469], ["Fe", "1d", 0.5, 0.5, 0.5], ["Au", "2h", 0.5, 0.5, 0.1711]], "relaxed_in": "r²SCAN", "before_relaxation": {"source": "a calculated one from the Alexandria database", "space_group": "P4/mmm", "cell": {"a": 3.253, "c": 10.305}, "sites": [["Sc", "1a", 0, 0, 0], ["Sc", "2g", 0, 0, 0.3557], ["Fe", "1d", 0.5, 0.5, 0.5], ["Au", "2h", 0.5, 0.5, 0.177]]}}, "values": {"formation_energy_eV_per_atom": -0.557, "energy_above_hull_meV_per_atom": 93, "cohesive_energy_eV_per_atom": 4.49, "band_gap_eV": 0.0, "states_at_fermi_level_per_eV_per_atom": 0.77, "unenhanced_sommerfeld_coefficient_mJ_per_K2_per_mol_of_atoms": 1.83, "density_g_per_cm3": 8.79, "volume_Å3_per_atom": 18.41, "magnetic_order": "antiferromagnetic", "kind_of_order_is_decided_in_this_method": true, "net_moment_μB_per_formula_unit": 0.0, "formation_energy_with_spin_orbit_eV_per_atom": -0.579, "band_gap_with_spin_orbit_eV": 0.0, "states_at_fermi_level_with_spin_orbit_per_eV_per_atom": 0.75, "dimensions_of_bonding": 3, "is_polar": false, "nearest_neighbours_Å": {"Sc–Fe": 2.8, "Sc–Au": 2.91}, "neighbours": {"Sc1": "8 Au at 2.91 Å and 6 Sc (4 at 3.31 and 2 at 3.51 Å)", "Sc2": "4 Fe at 2.80 Å, 4 Au at 2.94 Å and 6 Sc (1 at 3.10, 4 at 3.31 and 1 at 3.51 Å)", "Fe": "8 Sc at 2.80 Å, 4 Fe at 3.31 Å and 2 Au at 3.32 Å", "Au": "8 Sc (4 at 2.91 and 4 at 2.94 Å), 4 Au at 3.31 Å and 1 Fe at 3.32 Å"}, "lowest_mixture_of_other_formulas": [{"formula": "ScAu", "space_group": "Cmcm", "share_of_atoms": 0.5, "formation_energy_eV_per_atom": -0.86, "structure_is_by_analogy": true}, {"formula": "Sc2Au", "space_group": "Pnma", "share_of_atoms": 0.25, "formation_energy_eV_per_atom": -0.715, "structure_is_from": "the Materials Project"}, {"formula": "ScFe2", "space_group": "Fd-3m", "share_of_atoms": 0.25, "formation_energy_eV_per_atom": -0.164, "structure_is_from": "the Materials Project"}], "energy_above_that_mixture_meV_per_atom": 93}, "notes_on_the_results": {"notes": ["The ScAu in the mixture lies 5 meV per atom below a measured form, which is in space group Pm-3m (COD 1510291)."]}, "run_times": {"relaxation_and_ground_state": ["The learned potential PET-OMat, first guess at the structure, which DFT may not use (6 atoms): 9 s on 4 vCPUs (AMD EPYC).", "Our DFT code, r²SCAN single point, 9 runs: from 6 s (6 atoms, 288 k-points, light settings) to 43 s (12 atoms, 144 k-points, spin-polarised, light settings) on 4 vCPUs (AMD EPYC), summing to 2.7 min.", "Our DFT code, r²SCAN single point, 2 runs (spin-polarised): 27 s (12 atoms, 484 k-points) and 34 s (24 atoms, 72 k-points, light settings) on 16 vCPUs (AMD EPYC).", "Our DFT code, r²SCAN relaxation, 2 runs (spin-polarised): 13 s (6 atoms, 384 k-points, 7 steps) and 17 s (12 atoms, 196 k-points, 4 steps) on 16 vCPUs (AMD EPYC).", "Our DFT code, r²SCAN single point (6 atoms, 288 k-points, spin-polarised, light settings): 24 s on 4 vCPUs (AMD EPYC).", "Our DFT code, r²SCAN single point with band energies (12 atoms, 484 k-points, bands at 126 k-points, spin-polarised): 32 s on 16 vCPUs (AMD EPYC).", "Our DFT code, r²SCAN single point with density of states (12 atoms, 98 k-points, 784-point k-mesh for the density of states, spin-polarised): 16 s on 16 vCPUs (AMD EPYC).", "Our DFT code, r²SCAN+SOC single point with density of states (12 atoms, 98 k-points, 784-point k-mesh for the density of states): 39 s on 16 vCPUs (AMD EPYC).", "Together these used 60 vCPU-minutes."]}}